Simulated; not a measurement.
{"formula": "La3Y13O24", "space_group": "P1", "property": "electric field gradients and quadrupole couplings", "method": {"name": "r²SCAN", "program": "dft", "known_error": "In our tests on 74 crystals, 83 quadrupole couplings of various elements lay typically 10% from the measured ones, and within 25% four times in five, though small ones can be far off."}, "notes": ["The gradients are for atoms at rest. Vzz is the tensor's principal value of largest size. A coupling is the size of eQVzz/h, for the isotope's tabulated quadrupole moment Q (Stone, IAEA, INDC(NDS)-0833, 2021). A site's number counts its element's sites in the structure's order.", "The remaining notes are on the crystal's structure and ground state.", "The gap in r²SCAN is typically 20 to 30% too narrow, by our tests."], "caution": "Some of these results are doubtful; see the notes after them.", "structure": {"cell": {"a": 9.263, "b": 9.329, "c": 9.332, "alpha": 109.59, "beta": 109.28, "gamma": 109.35}, "sites": [["La", "1a", 0, 0, 0], ["La", "1a", 0.0277, 0.2178, 0.7434], ["La", "1a", 0.8031, 0.5248, 0.7754], ["Y", "1a", 0.0298, 0.7141, 0.2499], ["Y", "1a", 0.0654, 0.5035, 0.5595], ["Y", "1a", 0.251, 0.4723, 0.2846], ["Y", "1a", 0.2784, 0.2477, 0.5244], ["Y", "1a", 0.2828, 0.7508, 0.0289], ["Y", "1a", 0.315, 0.0319, 0.7738], ["Y", "1a", 0.4907, 0.9922, 0.4887], ["Y", "1a", 0.5254, 0.7843, 0.8089], ["Y", "1a", 0.5292, 0.2795, 0.3062], ["Y", "1a", 0.5603, 0.4986, 0.061], ["Y", "1a", 0.7414, 0.9621, 0.2731], ["Y", "1a", 0.7752, 0.7443, 0.5192], ["Y", "1a", 0.777, 0.2506, 0.036], ["O", "1a", 0.0053, 0.2168, 0.4729], ["O", "1a", 0.0113, 0.491, 0.3025], ["O", "1a", 0.0199, 0.2714, 0.0092], ["O", "1a", 0.0481, 0.9669, 0.7537], ["O", "1a", 0.0521, 0.4916, 0.7968], ["O", "1a", 0.0568, 0.7879, 0.05], ["O", "1a", 0.2348, 0.9761, 0.4935], ["O", "1a", 0.2585, 0.221, 0.2672], ["O", "1a", 0.2725, 0.7852, 0.7898], ["O", "1a", 0.2908, 0.716, 0.2663], ["O", "1a", 0.3218, 0.2912, 0.7936], ["O", "1a", 0.3216, 0.5208, 0.5624], ["O", "1a", 0.5067, 0.7047, 0.0151], ["O", "1a", 0.5075, 0.5187, 0.2849], ["O", "1a", 0.5156, 0.0172, 0.2525], ["O", "1a", 0.5337, 0.2354, 0.0565], ["O", "1a", 0.5392, 0.2655, 0.5557], ["O", "1a", 0.5539, 0.0152, 0.757], ["O", "1a", 0.7268, 0.7386, 0.744], ["O", "1a", 0.7357, 0.9749, 0.5239], ["O", "1a", 0.7688, 0.4758, 0.9984], ["O", "1a", 0.7748, 0.0185, 0.0664], ["O", "1a", 0.8069, 0.5049, 0.5045], ["O", "1a", 0.8188, 0.7588, 0.2952]], "relaxed_in": "r²SCAN", "starting_structure": "a guess, made by putting other elements into another crystal's structure, and relaxing or resizing it with learned potentials"}, "values": {"sites": {"La1": {"Vzz_1e21_V_per_m2": -14.2, "asymmetry": 0.83, "Vzz_axis": "at 42° to its shortest bond (to O)", "isotope": "139La", "quadrupole_coupling_size_MHz": 70.6, "highest_NQR_line_MHz": 14.0}, "La2": {"Vzz_1e21_V_per_m2": -14.0, "asymmetry": 0.84, "Vzz_axis": "at 34° to its shortest bond (to O)", "isotope": "139La", "quadrupole_coupling_size_MHz": 69.6, "highest_NQR_line_MHz": 13.8}, "La3": {"Vzz_1e21_V_per_m2": -16.0, "asymmetry": 0.6, "Vzz_axis": "at 42° to its shortest bond (to O)", "isotope": "139La", "quadrupole_coupling_size_MHz": 79.9, "highest_NQR_line_MHz": 16.5}, "Y1": {"Vzz_1e21_V_per_m2": -6.07, "asymmetry": 0.4}, "Y2": {"Vzz_1e21_V_per_m2": -7.76, "asymmetry": 0.91}, "Y3": {"Vzz_1e21_V_per_m2": -7.32, "asymmetry": 0.63}, "Y4": {"Vzz_1e21_V_per_m2": 12.7, "asymmetry": 0.13}, "Y5": {"Vzz_1e21_V_per_m2": 12.8, "asymmetry": 0.16}, "Y6": {"Vzz_1e21_V_per_m2": -5.7, "asymmetry": 0.64}, "Y7": {"Vzz_1e21_V_per_m2": -6.26, "asymmetry": 0.2}, "Y8": {"Vzz_1e21_V_per_m2": -7.21, "asymmetry": 0.92}, "Y9": {"Vzz_1e21_V_per_m2": -6.41, "asymmetry": 0.33}, "Y10": {"Vzz_1e21_V_per_m2": -6.05, "asymmetry": 0.31}, "Y11": {"Vzz_1e21_V_per_m2": -6.42, "asymmetry": 0.48}, "Y12": {"Vzz_1e21_V_per_m2": 10.6, "asymmetry": 0.03}, "Y13": {"Vzz_1e21_V_per_m2": 12.9, "asymmetry": 0.16}, "O1": {"Vzz_1e21_V_per_m2": 1.76, "asymmetry": 0.73, "isotope": "17O", "quadrupole_coupling_size_MHz": 1.09, "highest_NQR_line_MHz": 0.302}, "O2": {"Vzz_1e21_V_per_m2": 1.69, "asymmetry": 0.2, "isotope": "17O", "quadrupole_coupling_size_MHz": 1.04, "highest_NQR_line_MHz": 0.311}, "O3": {"Vzz_1e21_V_per_m2": 1.77, "asymmetry": 0.36, "isotope": "17O", "quadrupole_coupling_size_MHz": 1.1, "highest_NQR_line_MHz": 0.322}, "O4": {"Vzz_1e21_V_per_m2": 1.42, "asymmetry": 0.75, "isotope": "17O", "quadrupole_coupling_size_MHz": 0.878, "highest_NQR_line_MHz": 0.242}, "O5": {"Vzz_1e21_V_per_m2": 1.29, "asymmetry": 0.86, "isotope": "17O", "quadrupole_coupling_size_MHz": 0.801, "highest_NQR_line_MHz": 0.217}, "O6": {"Vzz_1e21_V_per_m2": 1.66, "asymmetry": 0.45, "isotope": "17O", "quadrupole_coupling_size_MHz": 1.03, "highest_NQR_line_MHz": 0.297}, "O7": {"Vzz_1e21_V_per_m2": 1.55, "asymmetry": 0.17, "isotope": "17O", "quadrupole_coupling_size_MHz": 0.962, "highest_NQR_line_MHz": 0.287}, "O8": {"Vzz_1e21_V_per_m2": 1.43, "asymmetry": 0.96, "isotope": "17O", "quadrupole_coupling_size_MHz": 0.884, "highest_NQR_line_MHz": 0.235}, "O9": {"Vzz_1e21_V_per_m2": 1.88, "asymmetry": 0.32, "isotope": "17O", "quadrupole_coupling_size_MHz": 1.16, "highest_NQR_line_MHz": 0.342}, "O10": {"Vzz_1e21_V_per_m2": 1.5, "asymmetry": 0.15, "isotope": "17O", "quadrupole_coupling_size_MHz": 0.926, "highest_NQR_line_MHz": 0.276}, "O11": {"Vzz_1e21_V_per_m2": 1.2, "asymmetry": 0.38, "isotope": "17O", "quadrupole_coupling_size_MHz": 0.742, "highest_NQR_line_MHz": 0.217}, "O12": {"Vzz_1e21_V_per_m2": 1.75, "asymmetry": 0.34, "isotope": "17O", "quadrupole_coupling_size_MHz": 1.08, "highest_NQR_line_MHz": 0.317}, "O13": {"Vzz_1e21_V_per_m2": 1.58, "asymmetry": 0.46, "isotope": "17O", "quadrupole_coupling_size_MHz": 0.977, "highest_NQR_line_MHz": 0.282}, "O14": {"Vzz_1e21_V_per_m2": 1.32, "asymmetry": 0.71, "isotope": "17O", "quadrupole_coupling_size_MHz": 0.818, "highest_NQR_line_MHz": 0.227}, "O15": {"Vzz_1e21_V_per_m2": 1.3, "asymmetry": 0.77, "isotope": "17O", "quadrupole_coupling_size_MHz": 0.803, "highest_NQR_line_MHz": 0.221}, "O16": {"Vzz_1e21_V_per_m2": 1.45, "asymmetry": 0.37, "isotope": "17O", "quadrupole_coupling_size_MHz": 0.9, "highest_NQR_line_MHz": 0.263}, "O17": {"Vzz_1e21_V_per_m2": 1.46, "asymmetry": 0.92, "isotope": "17O", "quadrupole_coupling_size_MHz": 0.907, "highest_NQR_line_MHz": 0.243}, "O18": {"Vzz_1e21_V_per_m2": 1.71, "asymmetry": 0.37, "isotope": "17O", "quadrupole_coupling_size_MHz": 1.06, "highest_NQR_line_MHz": 0.309}, "O19": {"Vzz_1e21_V_per_m2": 1.41, "asymmetry": 0.7, "isotope": "17O", "quadrupole_coupling_size_MHz": 0.871, "highest_NQR_line_MHz": 0.242}, "O20": {"Vzz_1e21_V_per_m2": 1.19, "asymmetry": 0.42, "isotope": "17O", "quadrupole_coupling_size_MHz": 0.738, "highest_NQR_line_MHz": 0.214}, "O21": {"Vzz_1e21_V_per_m2": 1.26, "asymmetry": 0.98, "isotope": "17O", "quadrupole_coupling_size_MHz": 0.78, "highest_NQR_line_MHz": 0.207}, "O22": {"Vzz_1e21_V_per_m2": 1.2, "asymmetry": 0.48, "isotope": "17O", "quadrupole_coupling_size_MHz": 0.745, "highest_NQR_line_MHz": 0.214}, "O23": {"Vzz_1e21_V_per_m2": 1.5, "asymmetry": 0.78, "isotope": "17O", "quadrupole_coupling_size_MHz": 0.931, "highest_NQR_line_MHz": 0.256}, "O24": {"Vzz_1e21_V_per_m2": 1.44, "asymmetry": 0.73, "isotope": "17O", "quadrupole_coupling_size_MHz": 0.891, "highest_NQR_line_MHz": 0.247}}}, "ground_state": {"method": "r²SCAN", "program": "dft", "energy_above_hull_meV_per_atom": 16, "magnetic_order": "none"}, "notes_on_the_results": {"notes": ["Where the asymmetry is near 1, Vzz's sign and axis say little."]}, "run_times": {"this_property": ["r²SCAN single point with electric field gradients (40 atoms, 4×4×4 k-mesh): 50 s on 16 vCPUs (AMD EPYC)."]}}